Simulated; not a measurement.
{"formula": "SmAuAl", "space_group": "Pnma", "property": "electron–phonon coupling and superconductivity", "method": {"name": "Harmonic phonons and their coupling to the electrons by linear response in r²SCAN, without spin–orbit coupling, and then the isotropic Eliashberg equations, with an assumed μ* of 0.13, the conventional value (arXiv:cond-mat/9604124), which we take at the phonons' root mean square energy", "program": "our DFT code", "known_error": "In our tests on 39 superconductors it gave 0.3 to 5.5 times the measured transition temperature, and typically 1.3 times, on 20 its λ was typically 1.5 times the value inferred from experiment, and a few metals that hardly superconduct, or don't, got transitions of up to 12 K, but no crystal in those tests has 4f moments."}, "notes": ["The mesh of phonons stands for a supercell 12 Å wide. The electrons' smearing of 0.4 eV, with which the phonons were calculated, can hide a weak charge-density wave. For the sums over the Fermi surface, the phonons and their coupling were interpolated onto a much denser mesh.", "With an eighth of the points on the mesh for the Fermi surface, λ comes out within 1%, and the transition within 0.1 K. The full mesh's density of states is within 3% of the converged one. The phonons' own mesh wasn't refined. At q = (0, 0, 0.5), q = (0, 0.5, 0.5), q = (0.5, 0, 0.5) and q = (0.5, 0.5, 0.5) in the reciprocal axes of the cell that is given, where a distortion would double the primitive cell, the phonons are merely interpolated, so an instability there could be missed.", "The 4f moments of Sm, which would break the pairs and could remove any transition, are left out. Spin–orbit coupling is left out, which may matter with Au.", "Our own script gets the gap at 0 K, which is Δ and not 2Δ, from the isotropic transition by Mitrović's fit, the coherence length from that gap, and the penetration depth from λ and the plasma energy, as means over directions for a crystal without defects.", "The remaining notes are on the crystal's structure and ground state.", "Sm is calculated as trivalent, with its 4f electrons held in the core, so their moment and levels are left out. Its PAW file is pslibrary's, regenerated with an added f projector that was set by agreement with VASP.", "The ground state's values with spin–orbit coupling are our DFT code's without it, plus the changes that VASP finds in r²SCAN, since our DFT code can't add it with our PAW files that hold 4f electrons in the core."], "caution": "The crystal's structure or ground state is in some doubt; see the notes after the results.", "values": {"electron_phonon_coupling_lambda": 0.52, "lambda_by_the_element_that_moves": {"Sm": 0.2, "Au": 0.21, "Al": 0.11}, "three_lowest_branches_share_of_lambda_percent": 21, "most_strongly_coupled_share_of_the_zone_that_gives_half_of_lambda_percent": 46, "superconducting_temperature_without_4f_moments_K": 1.0, "superconducting_temperature_at_other_mu_star_without_4f_moments_K": {"0.10": 1.7, "0.16": 0.56}, "superconducting_temperature_anisotropic_without_4f_moments_K": 1.1, "superconducting_temperature_by_mcmillans_formula_without_4f_moments_K": 1.2, "superconducting_temperature_by_allen_and_dynes_formula_without_4f_moments_K": 1.2, "superconducting_gap_without_4f_moments_meV": 0.15, "gap_spread_without_4f_moments_percent": 23, "london_penetration_depth_without_4f_moments_nm": 72, "coherence_length_without_4f_moments_nm": 350, "sommerfeld_coefficient_with_phonon_enhancement_mJ_per_K2_per_mol_of_formula_units": 6.4, "states_of_both_spins_at_fermi_level_per_eV_per_atom": 0.59, "plasma_energy_eV": 3.4, "root_mean_square_fermi_speed_1e6_m_per_s": 0.4, "coupling_weighted_logarithmic_mean_phonon_energy_meV": 11, "coupling_weighted_root_mean_square_phonon_energy_meV": 16, "lambda_times_mean_square_phonon_energy_meV2": 130, "phonon_energy_below_which_half_of_lambda_lies_meV": 10, "highest_phonon_energy_meV": 35}, "structure": {"cell": {"a": 7.373, "b": 4.51, "c": 7.782}, "sites": [["Sm", "4c", 0.0082, 0.25, 0.1967], ["Au", "4c", 0.2924, 0.25, 0.9067], ["Al", "4c", 0.1728, 0.25, 0.5793]], "relaxed_in": "r²SCAN", "starting_structure": "a calculated one from the Materials Project"}, "ground_state": {"method": "r²SCAN", "program": "our DFT code", "energy_above_hull_meV_per_atom": 0, "magnetic_order_without_4f_moments": "none"}, "notes_on_the_results": {"notes": ["The anisotropic transition temperature is from equations that let the gap vary over the Fermi surface, and follow the density of states away from the Fermi level. At a quarter of that temperature, the middle 90% of the states at the Fermi level have gaps of 0.14 to 0.18 meV, a spread of 23% of their mean.", "The remaining notes are on the crystal's structure and ground state.", "Learned potentials relaxed some other structures of this formula and put them higher, and DFT didn't calculate them, so one may still be lower."]}, "run_times": {"this_property": ["Our DFT code, r²SCAN single point (12 atoms, 45 k-points): 9 s on 4 vCPUs (AMD EPYC).", "Our DFT code, r²SCAN single point (12 atoms, 350 k-points): 9 s on 16 vCPUs (AMD EPYC).", "Our DFT code, r²SCAN relaxation (12 atoms, 160 k-points, 5 steps): 9 s on 16 vCPUs (AMD EPYC).", "Our DFT code, r²SCAN DFPT electron–phonon coupling with its ground state, Boltzmann resistivity and Eliashberg equations (12 atoms, 216 k-points, 8-point q-mesh, 4,096-point fine k- and q-mesh): 43 min on 60 vCPUs (AMD EPYC).", "Together these used 43 vCPU-hours."]}}